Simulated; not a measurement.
{"formula": "Gd2MgIrO6", "space_group": "P2_1/c", "property": "phonon spectrum", "method": {"name": "harmonic phonons by finite displacements in r²SCAN", "program": "The DFT code for the forces and phonopy 4.13 for the interpolation, with our own scripts for the force constants and sums", "known_error": "In our tests on crystals that r²SCAN makes magnetic metals, the highest optical frequency at Γ, without any longitudinal shift, was typically 4% from the measured one and at worst 19% (12 crystals), but it gave a stable ferromagnet (hcp Co) a large imaginary mode in two programs."}, "notes": ["The force constants are from frozen waves at 8 distinct wavevectors, on a superlattice that is at least 10 Å across.", "The sums over the modes are given whether or not the crystal survives to each temperature, and leave out anharmonicity, thermal expansion and the spins' part.", "The forces are those of its calculated ferrimagnetic order at 0 K.", "The k-points can move a metal's low modes far: in our tests a denser mesh raised one by half in one metal, and made a large imaginary one real in another.", "An instability that the Fermi surface causes between the calculated wavevectors could be missed, as could a weak one to a uniform strain.", "The Debye temperature is that of a Debye spectrum with the same mean frequency, and can lie far from the usual one, which rests on the sound waves.", "The dispersion's lines are in the reciprocal axes of the conventional cell, and run from Γ up to the wave that doubles the primitive cell. A point with * is interpolated, which is least sure for the lowest branches, and can make a real mode imaginary. Without the LO–TO splitting, its longitudinal modes may be too low at ζ = 0, and any interpolated point is less sure.", "Wavevectors q are in the reciprocal axes of the conventional cell.", "The values leave out spin–orbit coupling.", "The remaining notes are on the crystal's structure and ground state.", "The ground state's two gaps alone don't show whether spin–orbit coupling has inverted the bands.", "The magnetic orders were compared without spin–orbit coupling, which is strong on Ir, and can change which is lowest.", "r²SCAN can choose the wrong magnetic order, or give one to a crystal that really has none."], "caution": "Some of these results are doubtful; see the notes after them.", "values": {"has_imaginary_modes": false, "highest_frequency_cm-1": 684, "optical_frequencies_at_gamma_cm-1": [72, 96, 101, 110, 119, 119, 122, 132, 137, 139, 144, 148, 151, 156, 166, 237, 249, 262, 268, 285, 285, 293, 307, 307, 309, 316, 329, 335, 336, 354, 356, 371, 378, 388, 392, 398, 409, 415, 421, 425, 439, 444, 471, 483, 486, 549, 550, 555, 559, 566, 572, 573, 577, 590, 615, 648, 684], "frequencies_at_zone_boundary_cm-1": {"q = (0, 0, 1/2)": [52, 52, 67, 67, 95, 95, 106, 106, 117, 117, 140, 140, 143, 143, 153, 153, 166, 166, 239, 239, 248, 248, 289, 289, 295, 295, 302, 302, 330, 330, 344, 344, 352, 352, 383, 383, 391, 391, 401, 401, 418, 418, 438, 438, 466, 466, 477, 477, 543, 543, 554, 554, 566, 566, 572, 572, 616, 616, 671, 671], "q = (1/2, 0, 1/2)": [71, 71, 85, 85, 89, 89, 103, 103, 109, 109, 134, 134, 142, 142, 156, 156, 171, 171, 206, 206, 252, 252, 278, 278, 297, 297, 307, 307, 326, 326, 340, 340, 366, 366, 381, 381, 391, 391, 397, 397, 409, 409, 443, 443, 464, 464, 475, 475, 533, 533, 562, 562, 584, 584, 596, 596, 600, 600, 664, 664], "q = (1/2, 1/2, 0)": [73, 73, 83, 83, 92, 92, 95, 95, 122, 122, 128, 128, 147, 147, 159, 159, 169, 169, 198, 198, 218, 218, 273, 273, 300, 300, 316, 316, 333, 333, 339, 339, 360, 360, 386, 386, 388, 388, 412, 412, 415, 415, 433, 433, 454, 454, 485, 485, 551, 551, 562, 562, 583, 583, 585, 585, 616, 616, 655, 655], "q = (1/2, 1/2, 1/2)": [74, 74, 84, 84, 92, 92, 95, 95, 117, 117, 138, 138, 148, 148, 149, 149, 161, 161, 204, 204, 225, 225, 286, 286, 296, 296, 305, 305, 327, 327, 355, 355, 362, 362, 372, 372, 391, 391, 408, 408, 416, 416, 442, 442, 468, 468, 471, 471, 557, 557, 563, 563, 574, 574, 583, 583, 611, 611, 657, 657], "q = (0, 1/2, 0)": [75, 75, 82, 82, 105, 105, 110, 110, 119, 119, 125, 125, 132, 132, 159, 159, 162, 162, 216, 216, 252, 252, 272, 272, 292, 292, 304, 304, 320, 320, 339, 339, 358, 358, 381, 381, 395, 395, 406, 406, 420, 420, 438, 438, 464, 464, 487, 487, 533, 533, 551, 551, 580, 580, 598, 598, 601, 601, 673, 673], "q = (0, 1/2, 1/2)": [77, 77, 79, 79, 94, 94, 98, 98, 127, 127, 127, 127, 152, 152, 163, 163, 168, 168, 204, 204, 256, 256, 262, 262, 285, 285, 306, 306, 332, 332, 344, 344, 354, 354, 382, 382, 393, 393, 403, 403, 416, 416, 438, 438, 473, 473, 481, 481, 530, 530, 542, 542, 578, 578, 595, 595, 620, 620, 673, 673], "q = (1/2, 0, 0)": [85, 85, 86, 89, 93, 95, 96, 101, 111, 112, 115, 126, 150, 152, 164, 168, 173, 176, 191, 201, 226, 273, 283, 285, 289, 292, 302, 306, 314, 314, 342, 358, 365, 368, 382, 384, 388, 388, 402, 403, 415, 416, 438, 441, 452, 467, 471, 475, 526, 537, 545, 567, 573, 589, 595, 596, 616, 621, 662, 664]}, "dispersion_cm-1": {"(ζ, 0, 0)": {"ζ = 0": [0, 0, 0, 72, 96, 101, 111, 119, 119, 122, 132, 137, 139, 144, 148, 151, 156, 166, 237, 249, 262, 268, 285, 285, 293, 307, 307, 309, 316, 329, 335, 336, 354, 356, 371, 378, 388, 392, 398, 409, 415, 421, 425, 439, 444, 471, 483, 486, 549, 550, 555, 559, 566, 572, 573, 577, 590, 615, 648, 684], "ζ = 1/4*": [56, 59, 78, 89, 92, 96, 100, 112, 113, 117, 121, 140, 141, 151, 151, 156, 162, 169, 216, 219, 244, 265, 285, 288, 298, 298, 303, 305, 328, 330, 341, 350, 352, 355, 375, 382, 387, 395, 397, 411, 418, 418, 430, 436, 448, 469, 480, 481, 538, 539, 549, 554, 575, 582, 586, 587, 603, 620, 656, 676], "ζ = 1/2": [85, 85, 86, 89, 93, 95, 96, 101, 111, 112, 115, 126, 150, 152, 164, 168, 173, 176, 191, 201, 226, 273, 283, 285, 289, 292, 302, 306, 314, 314, 342, 358, 365, 368, 382, 384, 388, 388, 402, 403, 415, 416, 438, 441, 452, 467, 471, 475, 526, 537, 545, 567, 573, 589, 595, 596, 616, 621, 662, 664]}, "(0, ζ, 0)": {"ζ = 0": [0, 0, 0, 72, 96, 101, 111, 119, 119, 122, 132, 137, 139, 144, 148, 151, 156, 166, 237, 249, 262, 268, 285, 285, 293, 307, 307, 309, 316, 329, 335, 336, 354, 356, 371, 378, 388, 392, 398, 409, 415, 421, 425, 439, 444, 471, 483, 486, 549, 550, 555, 559, 566, 572, 573, 577, 590, 615, 648, 684], "ζ = 1/4*": [45, 46, 75, 78, 98, 100, 110, 111, 116, 122, 129, 135, 139, 144, 149, 151, 159, 164, 230, 230, 255, 266, 267, 280, 294, 300, 306, 312, 318, 330, 334, 335, 354, 357, 372, 383, 389, 400, 400, 413, 419, 422, 422, 441, 444, 474, 485, 488, 540, 543, 550, 553, 565, 576, 586, 593, 600, 610, 659, 681], "ζ = 1/2": [75, 75, 82, 82, 105, 105, 110, 110, 119, 119, 125, 125, 132, 132, 159, 159, 162, 162, 216, 216, 252, 252, 272, 272, 292, 292, 304, 304, 320, 320, 339, 339, 358, 358, 381, 381, 395, 395, 406, 406, 420, 420, 438, 438, 464, 464, 487, 487, 533, 533, 551, 551, 580, 580, 598, 598, 601, 601, 673, 673]}, "(0, 0, ζ)": {"ζ = 0": [0, 0, 0, 72, 96, 101, 111, 119, 119, 122, 132, 137, 139, 144, 148, 151, 156, 166, 237, 249, 262, 268, 285, 285, 293, 307, 307, 309, 316, 329, 335, 336, 354, 356, 371, 378, 388, 392, 398, 409, 415, 421, 425, 439, 444, 471, 483, 486, 549, 550, 555, 559, 566, 572, 573, 577, 590, 615, 648, 684], "ζ = 1/4*": [27, 35, 58, 71, 92, 95, 105, 116, 121, 121, 132, 139, 143, 146, 150, 155, 156, 166, 236, 245, 252, 256, 287, 290, 295, 302, 302, 306, 321, 329, 340, 344, 351, 353, 377, 382, 388, 394, 394, 410, 416, 423, 427, 443, 445, 473, 481, 482, 548, 550, 551, 558, 562, 570, 572, 573, 603, 617, 657, 681], "ζ = 1/2": [52, 52, 67, 67, 95, 95, 106, 106, 117, 117, 140, 140, 143, 143, 153, 153, 166, 166, 239, 239, 248, 248, 289, 289, 295, 295, 302, 302, 330, 330, 344, 344, 352, 352, 383, 383, 391, 391, 401, 401, 418, 418, 438, 438, 466, 466, 477, 477, 543, 543, 554, 554, 566, 566, 572, 572, 616, 616, 671, 671]}}, "density_of_states": {"bin_width_cm-1": 40, "percent_of_modes": [0, 4, 12, 11, 4, 5, 4, 9, 9, 8, 9, 6, 2, 6, 8, 3, 3, 0]}, "mean_frequency_cm-1": 331, "mean_frequency_by_element_cm-1": {"Gd": 124, "Mg": 348, "Ir": 191, "O": 421}, "debye_temperature_of_the_mean_frequency_K": 635, "widest_gap_cm-1": 37, "branch_groups": [{"branches": 18, "range_cm-1": [0, 176], "kinetic_energy_percent": {"Gd": 62, "Ir": 27}}, {"branches": 30, "range_cm-1": [191, 489], "kinetic_energy_percent": {"O": 76, "Mg": 19}}, {"branches": 10, "range_cm-1": [526, 621], "kinetic_energy_percent": {"O": 95}}, {"branches": 2, "range_cm-1": [648, 684], "kinetic_energy_percent": {"O": 96}}], "zero_point_energy_meV_per_atom": 61.6, "vibrational_free_energy_meV_per_atom": {"50 K": 61, "100 K": 60, "200 K": 50, "298 K": 32, "600 K": -59, "1000 K": -237}, "vibrational_entropy_J_per_K_mol_atoms": {"50 K": 1.6, "100 K": 5.5, "200 K": 13.7, "298 K": 20.9, "600 K": 36.1, "1000 K": 48.4}, "isochoric_heat_capacity_J_per_K_mol_atoms": {"50 K": 3.4, "100 K": 8.3, "200 K": 15.8, "298 K": 19.7, "600 K": 23.4, "1000 K": 24.4}, "isochoric_specific_heat_at_298_K_J_per_g_K": 0.314, "mean_on_site_force_constant_N_per_m": {"Gd": 183, "Mg": 183, "Ir": 612, "O": 186}, "rms_displacement_along_one_axis_at_298_K_Å": {"Gd": 0.07, "Mg": 0.068, "Ir": 0.052, "O": 0.078}, "rms_displacement_along_one_axis_at_0_K_Å": {"Gd": 0.032, "Mg": 0.047, "Ir": 0.025, "O": 0.055}, "rms_displacement_by_axis_at_298_K_Å": {"Gd": {"a": 0.072, "b": 0.064, "c": 0.073}, "Mg": {"a": 0.071, "b": 0.068, "c": 0.069}, "Ir": {"a": 0.053, "b": 0.05, "c": 0.052}, "O": {"a": 0.079, "b": 0.076, "c": 0.079}}}, "structure": {"cell": {"a": 5.354, "b": 5.706, "c": 9.354, "beta": 125.04}, "sites": [["Gd", "4e", 0.2704, 0.0707, 0.7475], ["Mg", "2a", 0, 0, 0], ["Ir", "2d", 0.5, 0, 0.5], ["O", "4e", 0.1426, 0.0354, 0.2529], ["O", "4e", 0.2466, 0.6988, 0.0569], ["O", "4e", 0.3719, 0.2024, 0.0562]], "relaxed_in": "r²SCAN", "starting_structure": "a calculated one from the Materials Project"}, "ground_state": {"method": "r²SCAN", "program": "dft", "energy_above_hull_meV_per_atom": 13, "magnetic_order": "ferrimagnetic", "kind_of_order_is_decided_in_this_method": false}, "notes_on_the_results": {"notes": ["With so small a gap the electrons are smeared by 0.15 eV, as a metal's are, which can put some of them across it.", "The band gap in r²SCAN is too small for Born charges, so the LO–TO splitting is left out near Γ, and the top of each band of modes may be too low. So may the highest frequency, and any gap between the bands may be too wide or not be real.", "The zone's boundary is listed only where a wave doubles the cell. The softest mode there has 57% of its kinetic energy on Gd, 26% on Ir and 14% on O, and moves the atoms mostly along a.", "It's calculated as a metal, without LO–TO splitting, so if the real crystal has a gap, the top of each band of modes may be too low.", "The remaining notes are on the crystal's structure and ground state.", "The magnetic order is undecided, since the lowest states are too close to rank with confidence.", "The gap depends on the order: in r²SCAN and on the same k-points, another state, with opposed spins and no net moment, has a gap that is 0.19 eV wider.", "Without a U, the gap in r²SCAN of a compound with moments on an open d shell can be several times too narrow."]}, "run_times": {"this_property": ["r²SCAN single point, 145 runs (spin-polarised): from 30 s (20 atoms, 192 k-points) to 7.8 min (40 atoms, 96 k-points) on 16 vCPUs, summing to 5.5 h.", "phonopy, phonon spectrum and thermal properties from given force constants (20 atoms): 2 s on 4 vCPUs (AMD EPYC).", "phonopy, phonon density of states from given force constants (20 atoms): 2 s on 4 vCPUs (AMD EPYC).", "phonopy, phonon dispersion from given force constants (20 atoms): 2 s on 4 vCPUs (AMD EPYC).", "Together these used 88 vCPU-hours."]}}